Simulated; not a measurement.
{"formula": "MoP2O7", "space_group": "C2", "property": "effective masses", "method": {"name": "r²SCAN+U without spin–orbit coupling or phonons, as the bare bands' conductivity masses, averaged over each edge's carriers at 300 K", "program": "The DFT code and BoltzTraP2 26.3.1"}, "notes": ["A carrier's mass is the harmonic mean over directions.", "The distance to the next band is the least at one k-point, among the states within 0.1 eV of the edge.", "The moments are held in their order, which a real crystal may have lost at 300 K. Another order, even of nearly the same energy, can halve or double a heavy mass.", "These masses can depend strongly on the U, and with the same U two codes differed by a quarter in one of our tests. Real carriers in such a crystal may hop as small polarons, which are left out.", "The remaining notes are on the crystal's structure and ground state.", "The gap in r²SCAN+U may be too narrow, but a U on Mo or W can also open a gap in a crystal that is really a metal.", "r²SCAN+U can choose the wrong magnetic order, or give one to a crystal that really has none."], "caution": "Some of these results are doubtful; see the notes after them.", "values": {"electron_mass_mₑ": 4.5, "electron_masses_by_direction_mₑ": {"along b": 3.1, "along a": 3.2, "normal to the ab plane": 29}, "electron_density_of_states_mass_mₑ": 4.1, "effective_density_of_conduction_states_at_300_K_per_cm3": 2.1e+20, "distance_to_the_next_conduction_band_of_its_spin_eV": 1.14, "hole_mass_mₑ": 7.0, "hole_masses_by_direction_mₑ": {"at 17° from c": 5.6, "at 17° from the normal to the bc plane": 7.3, "along b": 9.0}, "hole_density_of_states_mass_mₑ": 6.3, "effective_density_of_valence_states_at_300_K_per_cm3": 3.9e+20, "distance_to_the_next_valence_band_of_its_spin_eV": 0.27}, "structure": {"cell": {"a": 6.612, "b": 8.116, "c": 4.6, "beta": 101.83}, "sites": [["Mo", "2a", 0, 0, 0], ["P", "4c", 0.1996, 0.3441, 0.416], ["O", "2b", 0, 0.4267, 0.5], ["O", "4c", 0.1398, 0.1775, 0.2783], ["O", "4c", 0.1414, 0.8256, 0.2976], ["O", "4c", 0.2407, 0.9642, 0.8078]], "relaxed_in": "r²SCAN+U (U = 2.7 eV on Mo)", "starting_structure": "a calculated one from the Materials Project"}, "ground_state": {"method": "r²SCAN+U", "program": "dft", "energy_above_hull_meV_per_atom": 20, "magnetic_order": "antiferromagnetic"}, "notes_on_the_results": {"notes": ["The magnetic cell is twice as large as the crystal's primitive cell. That folds the bands, so the next band can be the same one, brought from another wavevector.", "The remaining notes are on the crystal's structure and ground state.", "The crystal lies 20 meV per atom above another structure of this formula, one from the Materials Project in space group P2_1."], "on_the_method": {"known_error": "We have no test on magnets or on bands as narrow as its electrons' and holes', whose masses depend strongly on the functional and the U, and whose real carriers often hop as small polarons."}}, "run_times": {"this_property": ["r²SCAN+U single point with band energies, 4 runs (20 atoms, 180 k-points, spin-polarised): from 30 s (bands at 74 k-points) to 82 s (bands at 320 k-points) on 16 vCPUs (AMD EPYC), summing to 4.2 min.", "BoltzTraP2, band interpolation and Boltzmann transport (20 atoms, 6 bands, 300 irreducible k-points): 5 s on 4 vCPUs (AMD EPYC).", "Together these used 67 vCPU-minutes."]}}